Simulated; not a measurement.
{"material": "Cd(0001) on W-ended WC(0001) (tungsten carbide structure)", "family": "metal films on conducting carbides and nitrides", "design": {"metal": "Cd(0001)", "substrate": "WC(0001):W"}, "interface": "Cd(0001) on W-ended WC(0001) (tungsten carbide structure)", "metal_structure": "hcp", "model": "A clean film on a clean face, at 0 K. It is strained to a common cell with at least six of its atoms to a layer, and never to a smaller one or a multiple of that, even where the two lattices match, so it usually meets the face at many different sites. The work of adhesion is the work to part them, or twice the metal's surface energy if that is less. The contact angle follows from it by the Young–Dupré equation.", "method": "r²SCAN+rVV10 with PAW at 450 eV, in the DFT code. The learned potential PET-MAD searched for the face's reconstruction and the film's placing, and DFT relaxed the lowest that it found, with the ceramic's lower half held and the film's outer layers rigid. There is no dipole correction. Each material's crystal and surface energy, and an insulator's band edges, were calculated once beforehand, and aren't among this design's timed runs.", "check_against_measurements": {"summary": "The work of adhesion was compared with published wetting, mostly read at second hand (Samsonov 1980, Xiao 1996, Nicholas 1998, Frage 2002, and others). Nearly all is of liquid drops, whose works were divided by 0.78, the median ratio of the liquids' measured tensions to the calculated surface energies. Only six pairs on these crystals were scored, too few for a verdict. Changes between Ag, Cu, Co and Ni on TiN were 0.89 J/m² off, against 1.68 for predicting none. The one change of substrate was 2.7 J/m² off, against a single doubtful angle for Co on ZrN, so the least change is supported only for a change of metal. On TiN and TiC, Ag, Cu, Co and Sn came out 0.5 to 1.2 J/m² too high. Pairs that reacted in the laboratory or were disputed were left out, though some are allowed here, such as Co on TiC. The angle was not scored, and the height is unchecked. Those six are all on the rock salt structure. Two that were found later, Cu on Mo₂C and Ag on Ti₂SnC, were missed by 0.1 and 0.2 J/m². The second was calculated to wet fully, so its value is just twice silver's surface energy. The other structures are unchecked, as are films of Sb, Bi and compounds.", "properties": {"work of adhesion": {"bar": "missed, with an error in a change of 1.30 J/m² where at most 0.45 was allowed, on 4 independent changes where 8 were needed", "least_change_taken_as_resolved": "1.5 J/m²"}}}, "work_of_adhesion_J_per_m2": 0.92, "work_to_part_J_per_m2": 2.26, "work_to_part_before_sides_relax_J_per_m2": 2.54, "work_to_part_by_PET_MAD_J_per_m2": 2.15, "given_back_as_sides_relax_J_per_m2": {"film": 0.25, "ceramic": 0.03}, "contact_angle_degrees": 0, "metal_surface_energy_J_per_m2": 0.46, "ceramic_surface_energy_mean_of_both_faces_J_per_m2": 5.39, "first_layer_above_highest_ceramic_atom_angstrom": 2.63, "first_layer_to_nearest_ceramic_atom": {"Cd–W": {"least_angstrom": 2.82, "mean_angstrom": 2.92, "film_atoms": 7, "film_atoms_near_the_least": 6, "near_means_within_angstrom": 0.35}, "Cd–C": {"least_angstrom": 3.91, "mean_angstrom": 4.16, "film_atoms": 7, "film_atoms_near_the_least": 6, "near_means_within_angstrom": 0.35}}, "in_the_top_angstrom_of_a_cell_of_the_bare_face": "1 W", "area_angstrom2": 51.2, "film_principal_strains": [-0.0209, -0.0209], "angle_as_laid_between_film_shortest_in_plane_bond_and_face_shortest_repeat_degrees": 21.8, "k_mesh": [4, 4, 1], "structure_relaxed_by_PET_MAD": {"cell_angstrom": [[-7.267, 2.517, 0.0], [-5.813, -5.035, 0.0], [0.0, 0.0, 29.251]], "elements": ["W", "W", "W", "W", "W", "W", "W", "C", "C", "C", "C", "C", "C", "C", "W", "W", "W", "W", "W", "W", "W", "C", "C", "C", "C", "C", "C", "C", "W", "W", "W", "W", "W", "W", "W", "C", "C", "C", "C", "C", "C", "C", "Cd", "Cd", "Cd", "Cd", "Cd", "Cd", "Cd", "Cd", "Cd", "Cd", "Cd", "Cd", "Cd", "Cd", "Cd", "Cd", "Cd", "Cd", "Cd", "Cd", "Cd", "Cd", "Cd", "Cd", "Cd", "Cd", "Cd", "Cd"], "positions_angstrom": [[-10.203, -2.552, 12.28], [-8.7, -0.034, 12.289], [-7.278, -2.471, 12.283], [-5.788, 0.034, 12.289], [-4.36, -2.521, 12.31], [-2.857, -0.014, 12.281], [-5.849, -5.035, 12.291], [-4.345, 0.831, 10.894], [-8.733, -1.686, 10.894], [-7.266, -4.179, 10.894], [-5.8, -1.678, 10.92], [-11.634, -1.667, 10.918], [-2.912, -1.691, 10.919], [-7.266, 0.839, 10.902], [-10.175, -2.516, 9.47], [-8.721, -0.001, 9.472], [-7.265, -2.515, 9.47], [-5.811, -0.001, 9.472], [-4.36, -2.517, 9.476], [-2.906, -0.002, 9.47], [-0.0, 0.002, 9.471], [-4.36, 0.839, 8.089], [-8.72, -1.678, 8.089], [-7.267, -4.196, 8.089], [-5.813, -1.678, 8.089], [-11.627, -1.678, 8.089], [-2.907, -1.678, 8.089], [-7.267, 0.839, 8.089], [-10.177, -2.516, 6.59], [-8.723, 0.001, 6.59], [-7.27, -2.516, 6.59], [-5.817, 0.001, 6.59], [-4.363, -2.516, 6.59], [-2.91, 0.001, 6.59], [-0.003, 0.001, 6.59], [-4.367, 0.84, 5.5], [-8.727, -1.677, 5.5], [-7.273, -4.195, 5.5], [-5.82, -1.677, 5.5], [-11.633, -1.677, 5.5], [-2.913, -1.677, 5.5], [-7.273, 0.84, 5.5], [-8.962, 1.178, 14.852], [-4.308, -2.522, 15.766], [-6.652, -0.817, 14.869], [-6.93, -3.672, 14.84], [-9.272, -1.683, 14.823], [-4.028, 0.34, 14.851], [-11.903, -2.864, 14.846], [-2.282, 0.126, 17.597], [-4.965, -0.858, 18.25], [-7.228, 0.872, 17.591], [-7.605, -2.029, 17.598], [-9.855, -0.223, 18.279], [-10.349, -3.033, 17.586], [-5.413, -3.858, 18.286], [-8.877, 1.134, 20.965], [-4.309, -2.462, 20.965], [-6.593, -0.664, 20.965], [-7.008, -3.541, 20.965], [-9.292, -1.742, 20.965], [-3.894, 0.415, 20.965], [-11.991, -2.821, 20.965], [-2.233, 0.175, 23.751], [-4.932, -0.904, 23.751], [-7.216, 0.895, 23.751], [-7.631, -1.982, 23.751], [-9.915, -0.184, 23.751], [-10.33, -3.061, 23.751], [-5.347, -3.78, 23.751]]}, "structure_relaxed_by_DFT": {"cell_angstrom": [[-7.267, 2.517, 0.0], [-5.813, -5.035, 0.0], [0.0, 0.0, 29.251]], "elements": ["W", "W", "W", "W", "W", "W", "W", "C", "C", "C", "C", "C", "C", "C", "W", "W", "W", "W", "W", "W", "W", "C", "C", "C", "C", "C", "C", "C", "W", "W", "W", "W", "W", "W", "W", "C", "C", "C", "C", "C", "C", "C", "Cd", "Cd", "Cd", "Cd", "Cd", "Cd", "Cd", "Cd", "Cd", "Cd", "Cd", "Cd", "Cd", "Cd", "Cd", "Cd", "Cd", "Cd", "Cd", "Cd", "Cd", "Cd", "Cd", "Cd", "Cd", "Cd", "Cd", "Cd"], "positions_angstrom": [[-10.208, -2.552, 12.253], [-8.712, -0.026, 12.266], [-7.279, -2.466, 12.253], [-5.792, 0.024, 12.266], [-4.36, -2.516, 12.312], [-2.86, -0.014, 12.253], [-5.844, -5.028, 12.267], [-4.342, 0.829, 10.904], [-8.738, -1.688, 10.904], [-7.267, -4.175, 10.905], [-5.798, -1.674, 10.927], [-11.638, -1.667, 10.928], [-2.913, -1.694, 10.927], [-7.267, 0.839, 10.916], [-10.177, -2.517, 9.462], [-8.723, -0.002, 9.464], [-7.266, -2.515, 9.462], [-5.812, -0.0, 9.464], [-4.361, -2.517, 9.47], [-2.906, -0.002, 9.462], [-0.001, 0.003, 9.464], [-4.36, 0.839, 8.089], [-8.72, -1.678, 8.089], [-7.267, -4.196, 8.089], [-5.813, -1.678, 8.089], [-11.627, -1.678, 8.089], [-2.907, -1.678, 8.089], [-7.267, 0.839, 8.089], [-10.177, -2.516, 6.59], [-8.723, 0.001, 6.59], [-7.27, -2.516, 6.59], [-5.817, 0.001, 6.59], [-4.363, -2.516, 6.59], [-2.91, 0.001, 6.59], [-0.003, 0.001, 6.59], [-4.367, 0.84, 5.5], [-8.727, -1.677, 5.5], [-7.273, -4.195, 5.5], [-5.82, -1.677, 5.5], [-11.633, -1.677, 5.5], [-2.913, -1.677, 5.5], [-7.273, 0.84, 5.5], [-8.986, 1.172, 14.823], [-4.343, -2.496, 15.753], [-6.66, -0.821, 14.824], [-6.995, -3.682, 14.79], [-9.278, -1.674, 14.781], [-4.056, 0.36, 14.783], [-11.915, -2.815, 14.822], [-2.316, 0.122, 17.568], [-4.993, -0.84, 18.298], [-7.236, 0.875, 17.472], [-7.596, -2.042, 17.582], [-9.839, -0.212, 18.291], [-10.348, -3.016, 17.569], [-5.417, -3.881, 18.3], [-8.878, 1.125, 20.937], [-4.31, -2.471, 20.937], [-6.594, -0.673, 20.937], [-7.009, -3.55, 20.937], [-9.293, -1.752, 20.937], [-3.895, 0.406, 20.937], [-11.992, -2.831, 20.937], [-2.234, 0.166, 23.722], [-4.933, -0.913, 23.722], [-7.217, 0.885, 23.722], [-7.632, -1.992, 23.722], [-9.916, -0.194, 23.722], [-10.331, -3.07, 23.722], [-5.348, -3.79, 23.722]]}, "work_of_adhesion_is_capped": "The calculated work to part is larger than the metal's own work of cohesion, so the work of adhesion is the latter. The work to part is the interface's, and a margin of under about 0.1 J/m² doesn't settle which would break first.", "run_times": ["search of a film's placings with PET-MAD (70 atoms): 45 s on 16 vCPUs (AMD EPYC).", "r²SCAN+rVV10 relaxation of a slab, 5 runs (28 to 70 atoms): 49 to 382 s each on 16 vCPUs (AMD EPYC, Intel Xeon)."]}